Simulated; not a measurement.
{"property": "core-level binding energies and their shifts (XPS)", "surface": "bare Ir(111)", "species": "What this step leaves on the surface.", "step": "Further dissociation, on bare Ir(111): first MoO₂Cl₂ dissociates at its bond to Cl; and in this step the fragment gives Cl to the face", "equation": "MoO₂Cl* → MoO₂* + Cl*", "notation": "A star marks what is bound to the surface.", "molecules": ["MoO₂Cl₂, dichlorodioxomolybdenum"], "series": ["Core levels after a step on several surfaces: first MoO₂Cl₂ dissociates at its bond to Cl; and in this step the fragment gives Cl to the face, changing the surface", "Core levels after a step on bare Ir(111): first a precursor of Mo dissociates at its bond to Cl; and in this step the fragment gives Cl to the face, changing the rest of the precursor", "Core levels after a step on bare Ir(111): MoO₂Cl₂ loses one Cl after another, the first as it arrives from the gas, changing the number of ligands already lost"], "slab": "The slab was cut from the bulk crystal, with 4 atomic layers. The lowest 2 are held at the bulk's places. Here its cell has 64 Ir, Mo, 2 O and 2 Cl in all, on 1.02 nm², which makes 0.98 of the added species per nm².", "definition": "A binding energy is the energy that takes one electron out of that atom's core shell, with the other electrons relaxed and the nuclei held, as in the main line of an X-ray photoelectron spectrum (XPS). It counts from the Fermi level. For a shift from a gas, the clean face's work function is added. A shift is this line less the other, so that a positive one is a higher binding energy. Its initial-state part is the change in the depth of the shell's Kohn–Sham level without a hole, and its final-state part is the rest, which is negative where the hole is better screened. Satellites, multiplets and vibrations are left out.", "method": "Plane-wave PAW DFT in VASP 6.6.1, in r²SCAN, RPBE and PBEsol, all on that one structure, with a cutoff of 450 eV, real-space projectors, Gaussian smearing of 0.15 eV, a shifted 3×3 mesh, and the Coulomb kernel cut off across the vacuum. The PAW files are Ir, Mo_sv, O and Cl_GW. Each energy is the difference of two self-consistent total energies, with and without the hole (ΔSCF). The hole is spherical and has no spin, and the rest of the core is frozen. The runs have no spin. The electron goes to the Fermi level. Our own classical correction, for a charge and its mirror image with the calculated dipole, takes out the repulsion of the hole's periodic images. Charges are Bader's, from critic2, and count the hole's own. They're only a rough guide to a shift, since a hole makes its atom's basin swell, and the border between two atoms of one element moves easily. So a species' gain of Bader electrons overstates what the hole draws from the slab, most of all where its atom is bonded to the surface. A bond here is a distance within about 0.4 Å of the sum of two covalent radii.", "scale": "The calculation gives only differences, so each functional is made to match one measured line of each element, which no shift depends on: Mo 3d5/2 at 227.9 eV from the Fermi level in molybdenum (as given by the X-Ray Data Booklet); Cl 2p3/2 at 207.39 eV in HCl gas (as given by Beach, 1985); O 1s at 539.9 eV in H2O gas (as given by Ozaki et al., 2016); Ir 4f7/2 at 60.8 eV from the Fermi level in iridium (as given by the X-Ray Data Booklet).", "known_errors": "Our lab check was on faces of metals, clean and with atoms or small molecules. r²SCAN missed 19 measured shifts of the substrate's own top atoms by 0.07 eV on average, or 20% of their mean size (RPBE by 0.06 eV and PBEsol by 0.06 eV), and by 0.1 at most, and had the right sign in 15 of the 15 of 0.2 eV or more. It missed 34 binding energies by 0.20 eV on average, or 0.05% (RPBE by 0.26 eV and PBEsol by 0.27 eV), and by 0.7 at most. In a change of those from one species or surface to another it missed by 0.29 eV, or 23% of the changes' mean size. That met our own marks. It had no case like this one, with such a species on this sort of substrate, so these values' errors may be larger. A transition metal's own line in a compound is less sure: r²SCAN missed 6 measured shifts of Ti, Cr, Fe and Co between gases by 0.45 eV on average, or 18% (HSE06 by 0.30 eV). The scale of Mo is set in a metallic crystal, and carries over to other materials less well. On such scales r²SCAN's binding energies of gases were off from measurements by -0.1 to +0.1 eV for Sn, -1.2 to -0.3 eV for Ti, -1.1 to -0.3 eV for Cr, +0.3 to +0.4 eV for Fe and +0.2 to +0.9 eV for Co (at most 0.3%), and no other element was tested. A distance between such a line and another element's has that error too, and shifts between like compounds should be surer. On the molecules by which we chose the PAW files, r²SCAN's shifts differed on average from those of all-electron PySCF, whose whole core relaxes, by 0.17 eV for Mo (3%; 4 molecules; 0.04 eV in the final-state part alone), 0.09 eV for Cl (3%; 7 molecules; 0.03 eV in the final-state part alone) and 0.03 eV for O (2%; 8 molecules; 0.05 eV in the final-state part alone). No all-electron calculation has tested the frozen core of Ir. In tests on Al, Cu or Ru, a line moved by 0.02 eV on average and 0.07 at most with the holes twice as far apart, at the same coverage (6 holes, in PBEsol); by 0.01 eV on average and 0.02 at most with a finer k-mesh (6 holes, in PBEsol); by 0.04 eV on average and 0.14 at most with a cutoff of 600 eV and exact projectors (6 holes, in r²SCAN). At the top of a tall species the holes' distance moved one by 0.11 eV. No thicker slab of a metal was tested. No shift of a surface species from a free molecule was checked against measurements, and such a one also has the error of the face's vacuum level. The lines are for this coverage, and include the field of the species in the other cells. In three PBEsol tests outside metals, a quarter of the coverage moved a line by 0.14 to 0.37 eV, or 14 to 27% of the species' change to the vacuum level. A line also depends on its structure: bonds 0.02 Å shorter moved one molecule's Hf 4f by 0.22 eV.", "substrate": {"about": "Its own lines are of a hole in a supercell of 64 atoms of the bulk crystal, at the slab's calculated lattice. The scales' crystals have lattices of their own, so even a pure metal's line can differ a little from the one that sets its scale.", "binding_energy_eV": {"Ir 4f7/2": {"r²SCAN": 60.81, "RPBE": 60.81, "PBEsol": 60.81}}, "clean_face's_work_function_eV": {"r²SCAN": 5.56, "RPBE": 5.35, "PBEsol": 5.64}, "work_function_with_the_species_in_r²SCAN_eV": 5.74}, "lines": [{"line": "Mo 3d5/2", "atom": "Mo1", "which_is": "Mo in MoO2, bonded to 2 O, and to 2 Ir of the surface", "atoms_like_it_with_itself": 1, "bond_lengths_ang": {"O": [1.69, 1.81], "surface Ir": [2.47, 2.48]}, "height_over_the_clean_face's_outermost_heavy_atom_ang": 2.1, "binding_energy_eV": {"r²SCAN": 229.0, "RPBE": 228.85, "PBEsol": 228.81}, "shifts": [{"from": "free MoO2Cl2's Mo bonded to 2 O and 2 Cl", "eV": {"r²SCAN": -5.05, "RPBE": -4.95, "PBEsol": -4.68}, "initial-state_part_in_r²SCAN_eV": -1.43, "final-state_part_in_r²SCAN_eV": -3.62}], "in_r²SCAN": {"bader_charge_without_and_with_the_hole_e": [1.89, 1.44], "species'_gain_of_bader_electrons_with_the_hole": 1.23, "correction_for_the_hole's_images_already_included_eV": 0.0}}, {"line": "Cl 2p3/2", "atom": "Cl2", "which_is": "Cl, bonded to 3 Ir of the surface", "atoms_like_it_with_itself": 2, "bond_lengths_ang": {"surface Ir": [2.47, 2.48, 2.51]}, "height_over_the_clean_face's_outermost_heavy_atom_ang": 1.9, "binding_energy_eV": {"r²SCAN": 198.7, "RPBE": 198.8, "PBEsol": 198.85}, "shifts": [{"from": "free MoO2Cl2's Cl bonded to Mo", "eV": {"r²SCAN": -2.28, "RPBE": -2.28, "PBEsol": -2.08}, "initial-state_part_in_r²SCAN_eV": 1.05, "final-state_part_in_r²SCAN_eV": -3.33}], "in_r²SCAN": {"bader_charge_without_and_with_the_hole_e": [-0.34, 0.02], "species'_gain_of_bader_electrons_with_the_hole": 0.68, "correction_for_the_hole's_images_already_included_eV": 0.0}}, {"line": "O 1s", "atom": "O3", "which_is": "O in MoO2, bonded to Mo, and to Ir of the surface", "atoms_like_it_with_itself": 1, "bond_lengths_ang": {"Mo": [1.81], "surface Ir": [2.1]}, "height_over_the_clean_face's_outermost_heavy_atom_ang": 2.1, "binding_energy_eV": {"r²SCAN": 529.48, "RPBE": 529.58, "PBEsol": 529.77}, "shifts": [{"from": "free MoO2Cl2's O bonded to Mo", "eV": {"r²SCAN": -3.35, "RPBE": -3.32, "PBEsol": -3.05}, "initial-state_part_in_r²SCAN_eV": -0.31, "final-state_part_in_r²SCAN_eV": -3.04}], "in_r²SCAN": {"bader_charge_without_and_with_the_hole_e": [-0.89, -0.65], "species'_gain_of_bader_electrons_with_the_hole": 0.88, "correction_for_the_hole's_images_already_included_eV": 0.0}}, {"line": "O 1s", "atom": "O4", "which_is": "O in MoO2, bonded to Mo", "atoms_like_it_with_itself": 1, "bond_lengths_ang": {"Mo": [1.69]}, "height_over_the_clean_face's_outermost_heavy_atom_ang": 3.5, "binding_energy_eV": {"r²SCAN": 529.02, "RPBE": 529.11, "PBEsol": 529.23}, "shifts": [{"from": "free MoO2Cl2's O bonded to Mo", "eV": {"r²SCAN": -3.81, "RPBE": -3.79, "PBEsol": -3.59}, "initial-state_part_in_r²SCAN_eV": -1.01, "final-state_part_in_r²SCAN_eV": -2.8}], "in_r²SCAN": {"bader_charge_without_and_with_the_hole_e": [-0.84, -0.6], "species'_gain_of_bader_electrons_with_the_hole": 0.92, "correction_for_the_hole's_images_already_included_eV": -0.02}}, {"line": "Ir 4f7/2", "atom": "Ir5", "which_is": "surface Ir bonded to 9 Ir, and to Cl of the species", "atoms_like_it_with_itself": 6, "bond_lengths_ang": {"Ir": "2.63 to 2.79", "species Cl": [2.47]}, "height_over_the_clean_face's_outermost_heavy_atom_ang": 0.0, "binding_energy_eV": {"r²SCAN": 60.49, "RPBE": 60.49, "PBEsol": 60.51}, "shifts": [{"from": "the substrate's own line", "eV": {"r²SCAN": -0.32, "RPBE": -0.32, "PBEsol": -0.3}, "initial-state_part_in_r²SCAN_eV": -0.33, "final-state_part_in_r²SCAN_eV": 0.01}], "in_r²SCAN": {"bader_charge_without_and_with_the_hole_e": [0.08, -0.08], "range_of_the_like_atoms'_initial-state_shifts_from_this_one_eV": [-0.06, 0.04], "correction_for_the_hole's_images_already_included_eV": 0.0}}, {"line": "Ir 4f7/2", "atom": "Ir6", "which_is": "surface Ir bonded to 9 Ir, and to Mo of the species", "atoms_like_it_with_itself": 2, "bond_lengths_ang": {"Ir": "2.62 to 2.86", "species Mo": [2.48]}, "height_over_the_clean_face's_outermost_heavy_atom_ang": 0.1, "binding_energy_eV": {"r²SCAN": 60.53, "RPBE": 60.52, "PBEsol": 60.52}, "shifts": [{"from": "the substrate's own line", "eV": {"r²SCAN": -0.28, "RPBE": -0.29, "PBEsol": -0.29}, "initial-state_part_in_r²SCAN_eV": -0.42, "final-state_part_in_r²SCAN_eV": 0.14}], "in_r²SCAN": {"bader_charge_without_and_with_the_hole_e": [-0.29, -0.42], "correction_for_the_hole's_images_already_included_eV": 0.0}}, {"line": "Ir 4f7/2", "atom": "Ir7", "which_is": "surface Ir bonded to 9 Ir, and to O of the species", "atoms_like_it_with_itself": 1, "bond_lengths_ang": {"Ir": "2.66 to 2.82", "species O": [2.1]}, "height_over_the_clean_face's_outermost_heavy_atom_ang": 0.1, "binding_energy_eV": {"r²SCAN": 60.72, "RPBE": 60.71, "PBEsol": 60.72}, "shifts": [{"from": "the substrate's own line", "eV": {"r²SCAN": -0.09, "RPBE": -0.09, "PBEsol": -0.09}, "initial-state_part_in_r²SCAN_eV": -0.11, "final-state_part_in_r²SCAN_eV": 0.02}], "in_r²SCAN": {"bader_charge_without_and_with_the_hole_e": [0.16, -0.01], "correction_for_the_hole's_images_already_included_eV": 0.0}}], "agreement_of_the_functionals": {"shifts_whose_sign_they_agree_on": 6, "shifts_whose_sign_they_disagree_on": 0, "other_shifts_within_0.1_eV_of_zero_in_one_or_more": 1, "their_mean_span": "0.16 eV, or 7% of the shifts' mean size"}, "clean_face's_top_atoms'_binding_energies_in_r²SCAN_eV": ["Ir bonded to 9 Ir, 0.0 Å deep: 60.34", "Ir bonded to 12 Ir, 2.2 Å deep: 60.96"], "structure": {"about": "In Å, with z along the outward normal. The atoms with lines are numbered, and the rest of the species and the slab's nearest atoms follow.", "cell_ang": [[10.844, 0.0, 0.0], [-5.422, 9.391, 0.0], [0.0, 0.0, 21.0]], "atoms": ["Mo1 0.00 0.00 0.00", "Cl2 1.37 5.87 -0.14", "O3 -0.02 1.80 0.08", "O4 -0.01 -0.95 1.40", "Ir5 1.38 4.29 -2.05", "Ir6 1.43 -0.42 -1.98", "Ir7 0.01 2.00 -2.01", "Cl -2.71 3.56 -0.15", "Ir -1.43 -0.42 -1.98", "Ir -1.36 4.34 -2.06", "Ir -4.11 4.34 -2.04", "Ir 2.74 6.67 -2.05", "Ir -2.73 1.94 -2.06", "Ir -0.04 6.70 -2.05", "Ir 2.71 -2.70 -2.07", "Ir 1.34 2.77 -4.19", "Ir 4.06 -0.37 -2.07", "Ir 2.74 1.97 -2.08", "Ir -1.34 2.74 -4.22", "Ir -0.02 5.09 -4.22", "Ir 2.71 5.10 -4.25", "Ir 4.09 4.29 -2.08", "Ir 0.01 -2.73 -2.06", "Ir 1.34 -1.93 -4.25", "Ir 0.00 0.41 -4.22", "Ir 2.71 0.41 -4.26"]}, "run_times": ["the ground state of a slab in VASP, in PBEsol and then RPBE and then r²SCAN (69 atoms): 2,795 s on 16 vCPUs (AMD EPYC).", "a core hole of a slab in VASP, in PBEsol and then RPBE and then r²SCAN, 7 runs (69 atoms): 1,701 to 2,778 s each on 16 vCPUs (AMD EPYC, Intel Xeon)."]}